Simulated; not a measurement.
{"formula": "C13H14O3S", "space_group": "P-1", "property": "Bader charges", "method": {"name": "r²SCAN+rVV10, with Bader's analysis of the density", "program": "our DFT code", "known_error": "In our tests on over 100 crystals, our DFT code's and VASP's mean charges of an element differed by 0.01 e in the median, and by about 0.3 e at most, in perchlorates, where our DFT code's match a calculation with all the electrons."}, "notes": ["Sites are numbered by element in the order of the structure's list, and are given only where an element's atoms differ by 0.05 e or more.", "A Bader charge is not an oxidation state: in a salt it's usually smaller, and in an alloy it also counts how the atoms share the space.", "Our own script averages the atoms' charges, and gives any maximum of the density on a bond between two like atoms of a non-metal or metalloid to those atoms.", "The remaining notes are on the crystal's structure and ground state.", "In a crystal of molecules, the gap in r²SCAN+rVV10 was typically 35 to 45% narrower than by G₀W₀ in our tests."], "values": {"mean_charges_e": {"C": 0.17, "H": 0.1, "O": -1.22, "S": 0.08}, "charges_of_unlike_sites_e": {"C1": 0.04, "C2": -0.03, "C3": -0.02, "C4": -0.01, "C5": -0.12, "C6": -0.05, "C7": 0.43, "C8": 0.45, "C9": 0.0, "C10": -0.01, "C11": -0.12, "C12": 0.0, "C13": 1.64, "H1": 0.03, "H2": 0.03, "H3": 0.08, "H4": 0.07, "H5": 0.05, "H6": 0.06, "H7": 0.06, "H8": 0.04, "H9": 0.06, "H10": 0.07, "H11": 0.05, "H12": 0.65, "H13": 0.05, "H14": 0.05, "O1": -1.26, "O2": -1.15, "O3": -1.23}, "mean_basin_volumes_Å3": {"C": 9.4, "H": 6.1, "O": 16.2, "S": 26.4}}, "structure": {"cell": {"a": 7.021, "b": 9.432, "c": 9.96, "alpha": 112.93, "beta": 94.37, "gamma": 104.04}, "sites": [["C", "2i", 0.0898, 0.2319, 0.4132], ["C", "2i", 0.1186, 0.2839, 0.6822], ["C", "2i", 0.1421, 0.345, 0.5758], ["C", "2i", 0.1782, 0.39, 0.8317], ["C", "2i", 0.1809, 0.3721, 0.9687], ["C", "2i", 0.2217, 0.5119, 0.6209], ["C", "2i", 0.2585, 0.555, 0.8726], ["C", "2i", 0.2616, 0.5232, 0.0804], ["C", "2i", 0.2737, 0.198, 0.3495], ["C", "2i", 0.2806, 0.6203, 0.7702], ["C", "2i", 0.2671, 0.087, 0.9105], ["C", "2i", 0.3088, 0.5841, 0.243], ["C", "2i", 0.3734, 0.1099, 0.4149], ["H", "2i", -0.0168, 0.1183, 0.397], ["H", "2i", 0.0184, 0.2831, 0.3495], ["H", "2i", 0.0534, 0.1558, 0.6482], ["H", "2i", 0.2304, 0.1221, 0.2296], ["H", "2i", 0.2364, 0.5591, 0.5374], ["H", "2i", 0.2403, 0.6791, 0.2964], ["H", "2i", 0.1986, 0.961, 0.8867], ["H", "2i", 0.2518, 0.4855, 0.2743], ["H", "2i", 0.2954, 0.0972, 0.8081], ["H", "2i", 0.3401, 0.7486, 0.8024], ["H", "2i", 0.3845, 0.3086, 0.3629], ["H", "2i", 0.3817, 0.9341, 0.5497], ["H", "2i", 0.4073, 0.1352, 0.9897], ["H", "2i", 0.4708, 0.6336, 0.2833], ["O", "2i", 0.2857, 0.0258, 0.4727], ["O", "2i", 0.3076, 0.6366, 0.0242], ["O", "2i", 0.4376, 0.8718, 0.5972], ["S", "2i", 0.0878, 0.1921, 0.9857]], "relaxed_in": "r²SCAN+rVV10", "starting_structure": "a measured one from the Crystallography Open Database"}, "ground_state": {"method": "r²SCAN+rVV10", "program": "our DFT code", "energy_above_hull_meV_per_atom": 151, "magnetic_order": "none"}, "notes_on_the_results": {"notes": ["The basins leave out 2% of the cell, where the density is under 0.001 electrons per bohr³.", "The remaining notes are on the crystal's structure and ground state.", "Its volume ends 6% smaller than in the measured structure from which it began. The calculation leaves out thermal and zero-point expansion."]}, "run_times": {"this_property": ["Our DFT code, r²SCAN+rVV10 single point with Bader charges (62 atoms, 80 k-points): 51 s on 16 vCPUs (Intel Xeon)."]}}